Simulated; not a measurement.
{"formula": "Ti4ON3", "space_group": "Pm-3m", "property": "surface energy and work function", "of": {"face": "(1 1 0)", "termination": "half a plane of Ti2N2, with Ti2ON at 1.50 Å beneath it as cut"}, "method": {"name": "r²SCAN on a slab", "program": "dft", "known_error": "In our r²SCAN tests, work functions were 0.2 eV too low on average and up to 0.7 (37 faces of 16 crystals), and five elements' mean surface energies within 21% of measurement; compounds' are untested."}, "notes": ["The surface stress is rough: in our test on one face of a metal, it went from 0.8 to 1.9 N/m with the mesh and the thickness.", "The cut leaves half of one plane on each side, and a face that ends in a whole plane can have very different values.", "The cut breaks 23.6 Ti–N (2.12 Å) and 7.9 Ti–O (2.12 Å) bonds per nm², for the two new faces together.", "The slab is bare and stoichiometric. A learned potential (PET-OMat) chose its cut and starting positions, from which r²SCAN relaxed it. A reconstruction may have been missed, and no other thickness was tried."], "values": {"surface_energy_J_per_m2": 2.03, "work_function_eV": 2.89, "tensile_surface_stress_averaged_over_directions_N_per_m": 2.6, "outer_atoms_move_out_from_slab_middle_A": {"Ti": -0.27, "N": -0.08}}, "structure": {"cell": {"a": 4.238}, "sites": [["Ti", "1a", 0, 0, 0], ["Ti", "3c", 0, 0.5, 0.5], ["O", "1b", 0.5, 0.5, 0.5], ["N", "3d", 0.5, 0, 0]], "relaxed_in": "r²SCAN", "starting_structure": "an ordered model of a disordered alloy, made by putting other elements into a structure from the Materials Project or the Crystallography Open Database and relaxing it with the learned potential PET-OMat", "slab": {"atoms": 32, "thickness_A": 12.0, "surface_cell": {"a": 4.24, "b": 5.99, "gamma": 90.0}}}, "ground_state": {"method": "r²SCAN", "program": "dft", "energy_above_hull_meV_per_atom": 59, "magnetic_order": "none"}, "run_times": {"this_property": ["The learned potential PET-OMat, first guess at the structure, which DFT may not use (8 atoms): 8 s on 4 vCPUs (Intel Xeon).", "The learned potential PET-OMat, screening and relaxations of candidate slabs, 3 runs (at most 112 atoms): from 31 s (1 face) to 43 s (7 faces) on 16 vCPUs, summing to 1.9 min.", "r²SCAN relaxation in a fixed cell, 4 runs (cell with vacuum): from 14 s (24 atoms, 81 k-points, 5 steps) to 93 s (48 atoms, 36 k-points, 7 steps) on 16 vCPUs (AMD EPYC), summing to 3.8 min.", "r²SCAN single point, 4 runs (cell with vacuum): from 16 s (24 atoms, 169 k-points) to 83 s (48 atoms, 78 k-points) on 16 vCPUs (AMD EPYC), summing to 3.7 min.", "r²SCAN single point, 3 runs (8 atoms): from 17 s (2,704 k-points) to 40 s (2,730 k-points) on 4 vCPUs (AMD EPYC), summing to 97 s.", "Together these used 2.6 vCPU-hours.", "These runs were for 4 cuts of its faces together."]}}